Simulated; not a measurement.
{"formula": "CaMg2Ti2O7", "space_group": "Imm2", "property": "Bader charges", "method": {"name": "r²SCAN, with Bader's analysis of the density", "program": "our DFT code", "known_error": "In our tests on over 100 crystals, our DFT code's and VASP's mean charges of an element differed by 0.01 e in the median, and by about 0.3 e at most, in perchlorates, where our DFT code's match a calculation with all the electrons."}, "notes": ["Sites are numbered by element in the order of the structure's list, and are given only where an element's atoms differ by 0.05 e or more.", "A Bader charge is not an oxidation state: in a salt it's usually smaller, and in an alloy it also counts how the atoms share the space.", "Our own script averages the atoms' charges, and gives any maximum of the density on a bond between two like atoms of a non-metal or metalloid to those atoms.", "The remaining notes are on the crystal's structure and ground state.", "The gap in r²SCAN is typically 20 to 30% too narrow, by our tests."], "structure": {"cell": {"a": 3.921, "b": 16.322, "c": 4.128}, "sites": [["Ca", "2a", 0, 0, 0], ["Mg", "4d", 0, 0.2522, 0.3994], ["Ti", "4d", 0, 0.3874, 0.9455], ["O", "2b", 0, 0.5, 0.847], ["O", "4d", 0, 0.1162, 0.387], ["O", "4d", 0, 0.2672, 0.8951], ["O", "4d", 0, 0.3859, 0.3789]], "relaxed_in": "r²SCAN", "starting_structure": "a calculated one from the Alexandria database"}, "values": {"mean_charges_e": {"Ca": 1.64, "Mg": 1.75, "Ti": 2.3, "O": -1.39}, "charges_of_unlike_sites_e": {"O1": -1.3, "O2": -1.35, "O3": -1.57, "O4": -1.3}, "mean_basin_volumes_Å3": {"Ca": 12.6, "Mg": 4.5, "Ti": 6.9, "O": 13.8}}, "ground_state": {"method": "r²SCAN", "program": "our DFT code", "energy_above_hull_meV_per_atom": 67, "magnetic_order": "none"}, "run_times": {"this_property": ["Our DFT code, r²SCAN single point with Bader charges (12 atoms, 320 k-points): 24 s on 4 vCPUs (AMD EPYC)."]}}